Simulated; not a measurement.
{"formula": "PbLu2S4", "space_group": "Pnma", "property": "band gap under pressure", "method": {"name": "r²SCAN, from cells of slightly less and more volume with the shape and atoms relaxed, at 0 K", "program": "dft", "known_error": "In our tests of r²SCAN on nine mostly stiff crystals without moments, the gap's dE/d ln V was on average 1.0 eV from the measured one and its dE/dP 7 meV per GPa, though a soft crystal's error per GPa can be many times that."}, "notes": ["The slopes leave out spin–orbit coupling, which can change them.", "The remaining notes are on the crystal's structure and ground state.", "The gap in r²SCAN is typically 20 to 30% too narrow, by our tests.", "With spin–orbit coupling a gap in r²SCAN is usually too narrow, so it needn't be nearer the real one than the gap without."], "caution": "The crystal's structure or ground state is in some doubt; see the notes after the results.", "values": {"gap_slope_with_pressure_meV_per_GPa": 31.7, "gap_slope_with_log_volume_eV": -2.01, "least_direct_gap_slope_with_log_volume_eV": 1.37, "hydrostatic_bulk_modulus_GPa": 63.4}, "structure": {"cell": {"a": 12.059, "b": 3.889, "c": 14.047}, "sites": [["Pb", "4c", 0.2525, 0.25, 0.1675], ["Lu", "4c", 0.0605, 0.25, 0.3858], ["Lu", "4c", 0.0859, 0.25, 0.9044], ["S", "4c", 0.0883, 0.25, 0.5732], ["S", "4c", 0.2973, 0.25, 0.8353], ["S", "4c", 0.3766, 0.25, 0.5323], ["S", "4c", 0.461, 0.25, 0.2827]], "relaxed_in": "r²SCAN", "starting_structure": "a calculated one from the Materials Project"}, "ground_state": {"method": "r²SCAN", "program": "dft", "energy_above_hull_meV_per_atom": 0, "band_gap_eV": 2.39, "band_gap_with_spin_orbit_eV": 2.08, "magnetic_order": "none"}, "notes_on_the_results": {"notes": ["With 2% less and more volume (steps of 0.02 in ln V), and the shape and atoms relaxed, the pressure changes by +1.34 and −1.20 GPa, which is a bulk modulus of 63.4 GPa. Each 1% of volume changes a by 0.50%, b by 0.28% and c by 0.21%.", "The r²SCAN gap changes by +42 meV when squeezed and by −38 meV when stretched, so dE/d ln V is −2.01 eV and dE/dP is 31.7 meV per GPa.", "The least direct gap changes by −28 meV when squeezed and by +27 meV when stretched, so its dE/d ln V is 1.37 eV and its dE/dP is −21.6 meV per GPa.", "The remaining notes are on the crystal's structure and ground state.", "The ground state's band edges weren't searched for again with spin–orbit coupling, so its gap with that may be too wide."]}, "run_times": {"this_property": ["r²SCAN relaxation in a fixed cell, 6 runs (28 atoms, 56 k-points): from 31 s (3 steps) to 89 s (5 steps) on 16 vCPUs (Intel Xeon), summing to 5.8 min.", "r²SCAN single point with band energies, 3 runs (28 atoms): from 19 s (20 k-points, bands at 15 k-points) to 27 s (12 k-points, bands at 28 k-points) on 16 vCPUs (Intel Xeon), summing to 66 s.", "Together these used 1.9 vCPU-hours."]}}